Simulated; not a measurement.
{"formula": "PbMn(SeO4)2", "space_group": "R32", "property": "magnetic ground state among collinear orders", "method": {"name": "r²SCAN+U (U = 1.7 eV on Mn)", "program": "dft", "known_error": "On oxides and halides with a U in our tests, it told rightly whether a magnet has a net moment or is an antiferromagnet in 158 of 184, missed measured ordered moments by 0.3 μB on average, and gave an order to 10 of 11 that really have none. Its competing phases and elements may have used any of our builds. Put on one zero, their energies agreed within 0.13 meV per atom in nine of ten, but about one magnetic run in fifty ended in another state."}, "notes": ["The moments are spins alone, and a site's is that within a sphere whose radius is about 0.4 of its atom's shortest bond.", "The values with spin–orbit coupling rest on a further run, with no atom moved and the spins started along c. All the others leave it out.", "In our tests on oxides of divalent Mn or Ni, the gap in r²SCAN with a U was mostly too narrow, by up to 1.8 eV.", "With spin–orbit coupling a gap in r²SCAN+U is usually too narrow, so it needn't be nearer the real one than the gap without."], "caution": "Some of these results are doubtful; see the notes after them.", "structure": {"cell": {"a": 4.971, "c": 22.818}, "sites": [["Pb", "3a", 0, 0, 0], ["Mn", "3b", 0, 0, 0.5], ["Se", "6c", 0, 0, 0.2497], ["O", "6c", 0, 0, 0.3222], ["O", "18f", 0.001, 0.3173, 0.2286]], "relaxed_in": "r²SCAN+U (U = 1.7 eV on Mn)", "starting_structure": "a calculated one from the Alexandria database"}, "values": {"magnetic_order": "ferromagnetic", "kind_of_order_is_decided_in_this_method": false, "net_moment_μB_per_formula_unit": 5.0, "magnetisation_T": 0.36, "site_moments_μB": {"Mn": 4.31}, "with_spin_orbit": {"sizes_of_spin_moments_μB": {"Mn": 4.31}, "net_spin_moment_μB_per_formula_unit": 5.0}, "without_it_on_the_same_k_points": {"sizes_of_spin_moments_μB": {"Mn": 4.31}, "net_spin_moment_μB_per_formula_unit": 5.0}, "list_of_orders": [{"order": "spins opposed in none of the Mn–Mn pairs at 4.97 Å and all at 8.13 Å", "energy_meV_per_magnetic_atom": -0.1}, {"order": "parallel spins", "energy_meV_per_magnetic_atom": 0}, {"order": "spins opposed in 2/3 of the Mn–Mn pairs at 4.97 Å and 2/3 at 8.13 Å", "energy_meV_per_magnetic_atom": 0.3}, {"order": "spins opposed in 2/3 of the Mn–Mn pairs at 4.97 Å and 1/3 at 8.13 Å", "energy_meV_per_magnetic_atom": 0.3}]}, "ground_state": {"method": "r²SCAN+U", "program": "dft", "energy_above_hull_meV_per_atom": 95}, "notes_on_the_results": {"notes": ["By their coarse meshes of k-points, the list's energies can be several meV off.", "The lowest orders that were compared lie within 1 meV per magnetic atom of each other, so in this method the crystal would order only below about 10 K, if at all, unless other pairs of spins couple more strongly.", "The magnetic order is undecided, since the lowest states are too close to rank with confidence. One of them has opposed spins and no net moment, and the values are for another.", "No state is clearly lower than this one, of those found from four collinear starts. The list's distances and energies, per Mn, are from rougher runs with fewer k-points, on the structure relaxed from parallel spins. With the full k-points, and relaxed only where that promised a gain, the best other state lies 0.2 meV per Mn lower. That is so slight that parallel spins are shown by convention. The gap depends on the order: in r²SCAN+U and on the same k-points, another state, with opposed spins and no net moment, has a gap that is 0.13 eV wider. In the rougher runs, an opposed order at +0.3 meV per Mn has a gap in r²SCAN+U that is 0.21 eV wider than parallel spins'."]}}